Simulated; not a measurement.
{"formula": "RbInSiO4", "space_group": "P31c", "property": "electric field gradients and quadrupole couplings", "method": {"name": "r²SCAN", "program": "dft", "known_error": "In our tests on 74 crystals, 83 quadrupole couplings of various elements lay typically 10% from the measured ones, and within 25% four times in five, though small ones can be far off."}, "notes": ["The gradients are for atoms at rest. Vzz is the tensor's principal value of largest size. A coupling is the size of eQVzz/h, for the isotope's tabulated quadrupole moment Q (Stone, IAEA, INDC(NDS)-0833, 2021). A site's number counts its element's sites in the structure's order.", "Spin–orbit coupling is left out, which can move the gradients at and beside In. In our tests it moved some heavy elements' by next to nothing, and Bi's in Bi₂Se₃ by over half.", "The remaining notes are on the crystal's structure and ground state.", "The gap in r²SCAN is typically 20 to 30% too narrow, by our tests."], "values": {"sites": {"Rb": {"Vzz_1e21_V_per_m2": -4.34, "asymmetry": 0.0, "isotope": "87Rb", "quadrupole_coupling_size_MHz": 14.0, "highest_NQR_line_MHz": 7.01}, "In": {"Vzz_1e21_V_per_m2": 4.59, "asymmetry": 0.0, "Vzz_axis": "along c (towards a neighbouring O)", "isotope": "115In", "quadrupole_coupling_size_MHz": 85.7, "highest_NQR_line_MHz": 14.3}, "Si": {"Vzz_1e21_V_per_m2": 0.04, "asymmetry": 0.0}, "O1": {"Vzz_1e21_V_per_m2": 8.76, "asymmetry": 0.0, "isotope": "17O", "quadrupole_coupling_size_MHz": 5.42, "highest_NQR_line_MHz": 1.63}, "O2": {"Vzz_1e21_V_per_m2": 7.8, "asymmetry": 0.51, "isotope": "17O", "quadrupole_coupling_size_MHz": 4.83, "highest_NQR_line_MHz": 1.38}}}, "structure": {"cell": {"a": 5.456, "c": 9.342}, "sites": [["Rb", "2a", 0, 0, 0], ["In", "2b", "1/3", "2/3", 0.2041], ["Si", "2b", "1/3", "2/3", 0.8139], ["O", "2b", "1/3", "2/3", 0.9871], ["O", "6c", 0.0504, 0.384, 0.7566]], "relaxed_in": "r²SCAN", "starting_structure": "a calculated one, made by putting other elements into a structure from the Materials Project or the Crystallography Open Database and relaxing it with the learned potential PET-OMat"}, "ground_state": {"method": "r²SCAN", "program": "dft", "energy_above_hull_meV_per_atom": 51, "magnetic_order": "none"}, "notes_on_the_results": {"notes": ["By Löwdin's projections, In's p orbital along the axis of Vzz holds 0.39 electrons, and the two across it 0.39 each on average. These counts move charge from anions to cations, so they compare only between sites with like neighbours, and to about 0.03 electron. In our tests an imbalance of under 0.2 electron followed the gradient poorly."]}, "run_times": {"this_property": ["r²SCAN single point with electric field gradients (14 atoms, 196 k-points): 9 s on 4 vCPUs (AMD EPYC).", "r²SCAN single point (14 atoms, 196 k-points): 12 s on 4 vCPUs (AMD EPYC).", "Together these used 84 vCPU-seconds."]}}